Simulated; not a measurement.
{"formula": "Ba2Ni2In", "space_group": "C2/m", "property": "relaxed structure and formation energy", "method": {"name": "r²SCAN+rVV10", "program": "dft", "known_error": "On layered crystals in our tests, it missed measured formation enthalpies by 0.08 eV per atom and volumes by 1.9% on average. Its competing phases and elements may have used any of our builds. Put on one zero, their energies agreed within 0.13 meV per atom in nine of ten, but about one magnetic run in fifty ended in another state."}, "notes": ["A learned potential took the relaxation's first steps, and DFT finished it. No distortion of lower symmetry was looked for, except any that an order of spins or orbitals brings, so the crystal may be unstable against one.", "In our tests the cohesive energies of 22 transition metals missed by 0.4 eV per atom on average, and a compound carries its elements' errors in proportion.", "The states at the Fermi level are averaged over about 0.1 eV.", "The formation energy is relative to bcc Ba, ferromagnetic fcc Ni and fcc In.", "Our list of phases has no other structure of this formula, so none was compared."], "caution": "Some of these results are doubtful; see the notes after them.", "values": {"formation_energy_eV_per_atom": -0.16, "energy_above_hull_meV_per_atom": 106, "cohesive_energy_eV_per_atom": 3.54, "band_gap_eV": 0.0, "states_at_fermi_level_per_eV_per_atom": 0.7, "unenhanced_sommerfeld_coefficient_mJ_per_K2_per_mol_of_atoms": 1.66, "density_g_per_cm3": 5.32, "volume_Å3_per_atom": 31.62, "magnetic_order": "antiferromagnetic", "kind_of_order_is_decided_in_this_method": true, "net_moment_μB_per_formula_unit": 0.0, "dimensions_of_bonding": 2, "is_polar": false, "nearest_neighbours_Å": {"Ni–In": 2.59, "Ba–Ni": 2.91}, "neighbours": {"Ba": "4 Ni (1 at 2.91, 1 at 3.37 and 2 at 3.39 Å) and 3 In (2 at 3.62 and 1 at 3.64 Å)", "Ni": "3 In at 2.59 Å, 3 Ni at 2.66 Å and 4 Ba (1 at 2.91, 1 at 3.37 and 2 at 3.39 Å)", "In": "6 Ni at 2.59 Å and 6 Ba (4 at 3.62 and 2 at 3.64 Å) [distorted icosahedron]"}, "lowest_mixture_of_other_formulas": [{"formula": "Ba28In11", "space_group": "Imm2", "share_of_atoms": 0.459, "formation_energy_eV_per_atom": -0.398, "structure_is_by_analogy": true}, {"formula": "Ni", "share_of_atoms": 0.4}, {"formula": "BaIn", "space_group": "Cmcm", "share_of_atoms": 0.141, "formation_energy_eV_per_atom": -0.594, "structure_is_from": "the Materials Project"}], "energy_above_that_mixture_meV_per_atom": 106}, "structure": {"cell": {"a": 7.693, "b": 4.447, "c": 9.773, "beta": 108.96}, "sites": [["Ba", "4i", 0.2215, 0, 0.7232], ["Ni", "4i", 0.3489, 0, 0.0381], ["In", "2a", 0, 0, 0]], "relaxed_in": "r²SCAN+rVV10", "before_relaxation": {"source": "a calculated one from the Alexandria database", "space_group": "R-3m", "cell": {"a": 4.497, "c": 29.088}, "sites": [["Ba", "6c", 0, 0, 0.4222], ["Ni", "6c", 0, 0, 0.3189], ["In", "3a", 0, 0, 0]]}}, "notes_on_the_results": {"notes": ["The hull is built from a list of measured and predicted phases of these elements, in the same method. Most of those were relaxed by a learned potential and then loosely by DFT, which in a few left the potential's cell as it was. Unlike the crystal, the competing phases and elements weren't searched for opposed orders of spins that no one atom holds, which could lower some of them.", "The crystal's relaxation began in space group R-3m with 5 atoms in the primitive cell, and didn't keep that symmetry.", "The strongest bonds, judged by their lengths, form layers, and the shortest contact between those is Ba–Ba at 4.58 Å.", "Each spin is spread over several atoms or lies between them. The spin density's absolute value adds up to 0.71 μB per formula unit, and the moments within atomic spheres, without their signs, to 0.04. The state that counts as parallel spins has a net moment of 0.91 μB per formula unit. DFT often gives a metal weak moments that the real one lacks, so this one's may not be real.", "Against the structure on which the magnetic orders were first compared, the lowest one's relaxation strains the crystal by up to 10.6% and shifts atoms by up to 0.56 Å.", "The Ba–Ba contact of 4.58 Å isn't counted as a bond, but is at most 5% longer than the bonds in Ba metal, so the crystal's bonding may well be three-dimensional after all."]}, "run_times": {"relaxation_and_ground_state": ["The learned potential PET-OMat, first guess at the structure, which DFT may not use (5 atoms): 10 s on 4 vCPUs (AMD EPYC).", "r²SCAN+rVV10 single point, 7 runs: from 9 s (5 atoms, 256 k-points, light settings) to 30 s (5 atoms, 256 k-points, spin-polarised, light settings) on 4 vCPUs (AMD EPYC), summing to 2.0 min.", "r²SCAN+rVV10 single point, 3 runs (spin-polarised): from 12 s to 13 s (both of those: 10 atoms, 128 k-points, light settings) on 16 vCPUs (AMD EPYC), summing to 38 s.", "r²SCAN+rVV10 relaxation, 2 runs (5 atoms, 338 k-points): 14 s (7 steps) and 17 s (spin-polarised, 6 steps) on 16 vCPUs (AMD EPYC).", "r²SCAN+rVV10 single point, 19 runs (spin-polarised): from 12 s (5 atoms, 100 k-points, light settings) to 4.3 min (10 atoms, 392 k-points) on 4 vCPUs (Intel Xeon), summing to 25 min.", "r²SCAN+rVV10 single point, 2 runs (10 atoms, 968 k-points, spin-polarised): 1.8 to 3.4 min each on 16 vCPUs (Intel Xeon).", "r²SCAN+rVV10 relaxation (10 atoms, 392 k-points, spin-polarised, 8 steps): 1.9 min on 16 vCPUs (Intel Xeon).", "r²SCAN+rVV10 relaxation, 2 runs (10 atoms, spin-polarised): 4.2 min (120 k-points, 8 steps) and 13 min (144 k-points, 11 steps) on 4 vCPUs (Intel Xeon).", "r²SCAN+rVV10 single point with band energies (10 atoms, 392 k-points, bands at 228 k-points, spin-polarised): 1.9 min on 16 vCPUs (Intel Xeon).", "Together these used 5.6 vCPU-hours."]}}